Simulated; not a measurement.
{"formula": "Ca2Rh3Al", "space_group": "R-3m", "property": "orbital make-up of the electronic states", "method": {"name": "r²SCAN, with Löwdin's projections of the states", "program": "our DFT code", "known_error": "In our tests on 61 crystals, our DFT code and VASP agreed within 0.05 eV on a centre and 1 point on a share nine times in ten, but another choice of orbitals often changes a share by 10 to 60% of itself, and typically moves a centre by 0.1 eV, or by 0.3 for an early metal's d and 0.7 for a metal's p."}, "notes": ["Our DFT code projects the states on free atoms' orbitals, made orthogonal by Löwdin's method, and our own script averages over energy, so counts and shares are approximate.", "A shell's centre is the mean energy of the middle 80% of its filled states, over all its element's atoms, and its marks are the means around their 10% and 90% points. Its count includes its share of the bonds, so a formally empty shell has one too.", "Energies are from the Fermi level, and states are counted down to −12 eV, or −17 for Al 3p. A shell may have gaps between its marks, so its centre is a mean and needn't be a level. Weight in a distant band can pull a mark far out, and the centre too.", "Densities of states are of both spins, and are converged to about 5%, except beside narrow peaks and in dips. Those at the Fermi level are averaged over about 0.1 eV, so beside a steep edge they take in its tail.", "The rest of the states lies in shells that aren't named, such as most elements' outer s, or in no orbital, as between the atoms. Most metals' empty p shells aren't projected on, so their neighbours' counts and shares take in part of that weight.", "The empty d shell of Ca is projected on for the shares, and not for the counts.", "The d shell of Ca is wide enough to take in part of the neighbours' states, so its weight at the Fermi level can be too high."], "values": {"filled_shells": {"Rh 4d": {"electrons_per_atom": 8.6, "centre_eV": -2.02, "lower_mark_eV": -3.6, "upper_mark_eV": -0.6}, "Al 3p": {"electrons_per_atom": 2.3, "centre_eV": -2.8, "lower_mark_eV": -4.2, "upper_mark_eV": -0.6}}, "states_at_the_fermi_level_per_eV_per_atom": 0.42, "mean_states_per_eV_per_atom_in_ranges_from_the_fermi_level": {"−1.5 to 0 eV": 1.13, "−0.3 to 0 eV": 0.57, "0 to 0.3 eV": 0.43, "0 to 1.5 eV": 0.43}, "shares_at_the_fermi_level_percent": {"Rh 4d": 62, "Al 3p": 13, "Ca 3d": 11, "the rest": 14}, "states_at_the_fermi_level_per_eV_per_atom_of_its_element": {"Ca 3d": 0.14, "Rh 4d": 0.52, "Al 3p": 0.31}}, "structure": {"cell": {"a": 5.555, "c": 11.951}, "sites": [["Ca", "6c", 0, 0, 0.3727], ["Rh", "9d", 0.5, 0, 0.5], ["Al", "3a", 0, 0, 0]], "relaxed_in": "r²SCAN", "starting_structure": "a calculated one from the Alexandria database"}, "ground_state": {"method": "r²SCAN", "program": "our DFT code", "energy_above_hull_meV_per_atom": 3, "magnetic_order": "none"}, "notes_on_the_results": {"notes": ["Within 1.5 eV of the Fermi level the density of states, per eV and atom and averaged over about 0.1 eV, is highest (1.73) at −0.60 eV. Within 1.5 eV of the Fermi level it is lowest (0.37) at +0.70 eV."]}, "run_times": {"this_property": ["Our DFT code, r²SCAN single point with density of states, 2 runs (6 atoms, 8×8×8 k-mesh, 15×15×15 k-mesh for the density of states): 9 to 10 s each on 16 vCPUs (AMD EPYC).", "Of these, the runs added for the analysis of the shells (methods run: r²SCAN) used 2.7 vCPU-minutes.", "Of these, the runs added for the analysis of the Fermi level (methods run: r²SCAN) used 2.4 vCPU-minutes.", "A calculation may also rest on runs that weren't added for it."]}}